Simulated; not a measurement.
{"formula": "K2(OH)Cl", "space_group": "P2_1/m", "property": "relaxed structure and formation energy", "method": {"name": "r²SCAN", "program": "dft", "known_error": "On oxides and halides in our tests, it missed measured formation enthalpies by 0.07 eV per atom and volumes by 1% on average. Its competing phases and elements may have used any of our builds. Put on one zero, their energies agreed within 0.13 meV per atom in nine of ten, but about one magnetic run in fifty ended in another state."}, "notes": ["A learned potential took the relaxation's first steps, and DFT finished it. No distortion of lower symmetry was looked for, except any that an order of spins or orbitals brings, so the crystal may be unstable against one.", "The hull is built from a list of measured and predicted phases of these elements, in the same method. Most of those were relaxed by a learned potential and then loosely by DFT, which in a few left the potential's cell as it was.", "The formation energy leaves out zero-point energy, which matters with so much hydrogen.", "A label such as K1 counts that element's sites, in the structure's order.", "The formation energy is relative to bcc K, O₂ molecules, H₂ molecules and Cl₂ molecules.", "Our list of phases has no other structure of this formula, so none was compared.", "The gap in r²SCAN is typically 20 to 30% too narrow, by our tests."], "structure": {"cell": {"a": 6.401, "b": 4.204, "c": 8.165, "beta": 107.49}, "sites": [["K", "2e", 0.2181, 0.25, 0.46], ["K", "2e", 0.2109, 0.25, 0.891], ["O", "2e", 0.8035, 0.25, 0.326], ["H", "2e", 0.6457, 0.25, 0.2843], ["Cl", "2e", 0.6847, 0.25, 0.8032]], "relaxed_in": "r²SCAN", "before_relaxation": {"source": "a calculated one, made by putting other elements into a structure from the Materials Project or the Crystallography Open Database and relaxing it with the learned potential PET-OMat", "space_group": "P2_1/m", "cell": {"a": 6.587, "b": 4.216, "c": 8.351, "beta": 107.98}, "sites": [["K", "2e", 0.2133, 0.25, 0.4576], ["K", "2e", 0.2136, 0.25, 0.891], ["O", "2e", 0.8018, 0.25, 0.3272], ["H", "2e", 0.6463, 0.25, 0.2868], ["Cl", "2e", 0.6892, 0.25, 0.805]]}}, "values": {"formation_energy_eV_per_atom": -1.752, "energy_above_hull_meV_per_atom": 8, "cohesive_energy_eV_per_atom": 3.39, "band_gap_eV": 4.5, "gap_is_direct": true, "least_direct_gap_eV": 4.5, "density_g_per_cm3": 2.07, "volume_Å3_per_atom": 20.96, "magnetic_order": "none", "dimensions_of_bonding": 3, "is_polar": false, "nearest_neighbours_Å": {"O–H": 0.96, "K–O": 2.55, "H–Cl": 2.91}, "neighbours": {"K1": "3 O (1 at 2.55 and 2 at 2.76 Å) and 3 Cl (2 at 3.20 and 1 at 3.43 Å) [KO₃Cl₃ octahedron, uneven bonds, angles 71 to 105°]", "K2": "2 O at 2.73 Å (101° apart) and 4 Cl (2 at 3.18, 1 at 3.23 and 1 at 3.32 Å) [KO₂Cl₄ octahedron, angles 73 to 101°]", "O": "1 H at 0.96 Å and 5 K (1 at 2.55, 2 at 2.73 and 2 at 2.76 Å)", "H": "1 O at 0.96 Å, facing 2 Cl at 2.91 Å (O–H···Cl 134°)", "Cl": "2 H at 2.91 Å (bonded to other atoms) and 7 K at 3.18 to 3.43 Å"}, "shortest_distances_of_other_pairs_Å": {"K–K": 3.53}, "lowest_mixture_of_other_formulas": [{"formula": "KOH", "space_group": "P2_1/c", "share_of_atoms": 0.6, "formation_energy_eV_per_atom": -1.441, "structure_is_from": "the Materials Project"}, {"formula": "KCl", "space_group": "Fm-3m", "share_of_atoms": 0.4, "formation_energy_eV_per_atom": -2.238, "structure_is_from": "the Materials Project"}], "energy_above_that_mixture_meV_per_atom": 8}, "notes_on_the_results": {"notes": ["No moments survive from a start with parallel spins.", "The band gap is direct, at Γ."]}, "run_times": {"relaxation_and_ground_state": ["The learned potential PET-MAD, first guess at the structure, which DFT may not use (10 atoms): 11 s on 4 vCPUs (Intel Xeon).", "r²SCAN single point, 2 runs (10 atoms): 10 s (180 k-points) and 11 s (50 k-points, spin-polarised) on 4 vCPUs.", "r²SCAN relaxation (10 atoms, 50 k-points, 4 steps): 12 s on 4 vCPUs (Intel Xeon).", "r²SCAN single point with band energies (10 atoms, 50 k-points, bands at 111 k-points): 7 s on 16 vCPUs (Intel Xeon).", "r²SCAN single point with band energies (10 atoms, 50 k-points, bands at 5 k-points): 14 s on 4 vCPUs (Intel Xeon).", "Together these used 5.7 vCPU-minutes."]}}